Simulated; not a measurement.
{"formula": "Sc8C3OS3", "space_group": "R-3m", "property": "Bader charges", "method": {"name": "r²SCAN, with Bader's analysis of the density", "program": "our DFT code", "known_error": "In our tests on over 100 crystals, our DFT code's and VASP's mean charges of an element differed by 0.01 e in the median, and by about 0.3 e at most, in perchlorates, where our DFT code's match a calculation with all the electrons."}, "notes": ["Sites are numbered by element in the order of the structure's list, and are given only where an element's atoms differ by 0.05 e or more.", "A Bader charge is not an oxidation state: in a salt it's usually smaller, and in an alloy it also counts how the atoms share the space.", "Our own script averages the atoms' charges, and gives any maximum of the density on a bond between two like atoms of a non-metal or metalloid to those atoms.", "Electrons between the atoms, as in an electride, count as an atom's unless the density has a maximum there."], "values": {"mean_charges_e": {"Sc": 1.65, "C": -2.37, "O": -1.51, "S": -1.51}, "charges_of_unlike_sites_e": {"Sc1": 1.73, "Sc2": 1.62}, "mean_basin_volumes_Å3": {"Sc": 11.1, "C": 19.5, "O": 14.2, "S": 23.8}}, "structure": {"cell": {"a": 6.802, "c": 17.426}, "sites": [["Sc", "6c", 0, 0, 0.2364], ["Sc", "18h", 0.1627, 0.8373, 0.0964], ["C", "9d", 0.5, 0, 0.5], ["O", "3b", 0, 0, 0.5], ["S", "9e", 0.5, 0, 0]], "relaxed_in": "r²SCAN", "starting_structure": "a calculated one from the Alexandria database"}, "ground_state": {"method": "r²SCAN", "program": "our DFT code", "energy_above_hull_meV_per_atom": 27, "magnetic_order": "none"}, "run_times": {"this_property": ["Our DFT code, r²SCAN single point with Bader charges (15 atoms, 432 k-points): 12 s on 16 vCPUs (AMD EPYC)."]}}